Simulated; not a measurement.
{"formula": "AgVO3·H2O", "space_group": "Pnma", "property": "Bader charges", "method": {"name": "r²SCAN+rVV10, with Bader's analysis of the density", "program": "our DFT code", "known_error": "In our tests on over 100 crystals, our DFT code's and VASP's mean charges of an element differed by 0.01 e in the median, and by about 0.3 e at most, in perchlorates, where our DFT code's match a calculation with all the electrons."}, "notes": ["Sites are numbered by element in the order of the structure's list, and are given only where an element's atoms differ by 0.05 e or more.", "A Bader charge is not an oxidation state: in a salt it's usually smaller, and in an alloy it also counts how the atoms share the space.", "Our own script averages the atoms' charges, and gives any maximum of the density on a bond between two like atoms of a non-metal or metalloid to those atoms.", "The remaining notes are on the crystal's structure and ground state.", "r²SCAN+rVV10 puts Cu's and Ag's filled d levels too high, so such a compound's gap is typically 0.8 to 1.5 eV too narrow, and can close."], "caution": "The crystal's structure or ground state is in some doubt; see the notes after the results.", "values": {"mean_charges_e": {"Ag": 0.72, "V": 2.27, "O": -1.06, "H": 0.63}, "charges_of_unlike_sites_e": {"O1": -1.17, "O2": -0.97, "O3": -1.19, "O4": -0.92}, "mean_basin_volumes_Å3": {"Ag": 21.7, "V": 7.0, "O": 15.2, "H": 1.7}}, "structure": {"cell": {"a": 6.565, "b": 3.69, "c": 15.382}, "sites": [["Ag", "4c", 0.0861, 0.25, 0.0941], ["V", "4c", 0.3804, 0.25, 0.9387], ["O", "4c", 0.0842, 0.25, 0.4685], ["O", "4c", 0.1243, 0.25, 0.9453], ["O", "4c", 0.1995, 0.25, 0.2282], ["O", "4c", 0.4513, 0.25, 0.8372], ["H", "8d", 0.1427, 0.0449, 0.2608]], "relaxed_in": "r²SCAN+rVV10", "starting_structure": "a measured one from the Crystallography Open Database"}, "ground_state": {"method": "r²SCAN+rVV10", "program": "our DFT code", "energy_above_hull_meV_per_atom": 57, "magnetic_order": "none"}, "notes_on_the_results": {"notes": ["The remaining notes are on the crystal's structure and ground state.", "The crystal's relaxation moved far from the starting structure.", "Its volume ends 9% smaller and its cell's a ends 8% shorter than in the measured structure from which it began. The calculation leaves out thermal and zero-point expansion."]}, "run_times": {"this_property": ["Our DFT code, r²SCAN+rVV10 single point with Bader charges (32 atoms, 108 k-points): 21 s on 16 vCPUs (AMD EPYC)."]}}